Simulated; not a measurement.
{"series": "Ions by the loss of Br from MMe2Br, in the gas", "what_changes": "the central atom, M", "about": "These values are gathered from the members' own records, and the series may have further members that aren't given here. A pair of members is compared in the methods that have both. The methods disagree on it if two put it in opposite orders, each by more than any stated margin, and it's otherwise too close to tell if one is within that margin. Signs are counted likewise. A percentage is null where the mean size is within the margin. Agreement between methods doesn't show that they're right.", "quantities": [{"quantity": "the threshold at 0 K of dissociative attachment, with the electron on what is lost, in eV", "methods_and_checks": ["A threshold is the least energy that an electron has to bring for the parts at rest, with no barrier or resonance calculated, and a negative one means that the step gives out energy. Single points in PySCF, in a triple-zeta basis with diffuse functions (quadruple zeta for CCSD(T)), on ωB97X-D3(BJ) structures, with a shared spin–orbit shift and, unless the value is vertical, zero-point energy. A member may never have been made. Each ion has the lowest form that any start reached. Other isomers weren't searched for, and may lie lower. Thresholds of attachment aren't checked against measurements."], "members": [{"member": "e⁻ + BMe2Br → BMe2 + Br⁻", "ωB97M-V": 1.33, "PBE0-D3(BJ)": 1.25, "r²SCAN-D4": 1.14, "B2GP-PLYP-D3(BJ)": 1.27, "CCSD(T)": 1.28}, {"member": "e⁻ + AlMe2Br → AlMe2 + Br⁻", "ωB97M-V": 1.36, "PBE0-D3(BJ)": 1.22, "r²SCAN-D4": 1.2, "B2GP-PLYP-D3(BJ)": 1.31, "CCSD(T)": 1.31}, {"member": "e⁻ + GaMe2Br → GaMe2 + Br⁻", "ωB97M-V": 0.82, "PBE0-D3(BJ)": 0.84, "r²SCAN-D4": 0.8, "B2GP-PLYP-D3(BJ)": 0.9, "CCSD(T)": 0.88}, {"member": "e⁻ + InMe2Br → InMe2 + Br⁻", "ωB97M-V": 0.53, "PBE0-D3(BJ)": 0.52, "r²SCAN-D4": 0.47, "B2GP-PLYP-D3(BJ)": 0.58, "CCSD(T)": 0.54}, {"member": "e⁻ + SiMe2Br → SiMe2 + Br⁻", "ωB97M-V": -0.3, "PBE0-D3(BJ)": 0.05, "r²SCAN-D4": 0.13, "B2GP-PLYP-D3(BJ)": -0.09, "CCSD(T)": -0.24}, {"member": "e⁻ + GeMe2Br → GeMe2 + Br⁻", "note": "GeMe2 keeps 1 imaginary mode, of up to 65i cm⁻¹, which pushing the atoms that way didn't remove.", "ωB97M-V": -0.78, "PBE0-D3(BJ)": -0.55, "r²SCAN-D4": -0.51, "B2GP-PLYP-D3(BJ)": -0.64, "CCSD(T)": -0.76}, {"member": "e⁻ + SnMe2Br → SnMe2 + Br⁻", "ωB97M-V": -0.84, "PBE0-D3(BJ)": -0.7, "r²SCAN-D4": -0.65, "B2GP-PLYP-D3(BJ)": -0.8, "CCSD(T)": -0.88}], "agreement": {"margin": 0.05, "all methods": {"on_each_member's_sign": {"agree": 6, "disagree": 1}, "on_each_pair's_order": {"agree": 20, "disagree": 0, "too_close_to_tell": 1}}, "PBE0-D3(BJ) against ωB97M-V": {"on_each_member's_sign": {"agree": 6, "disagree": 0, "too_close_to_tell": 1}, "on_each_pair's_order": {"agree": 20, "disagree": 0, "too_close_to_tell": 1}, "mean_difference": 0.0729, "mean_absolute_difference_as_percent_of_the_mean_size": 16.3, "mean_absolute_difference_in_changes_between_members_as_percent_of_their_mean_size": 18.8}, "r²SCAN-D4 against ωB97M-V": {"on_each_member's_sign": {"agree": 6, "disagree": 1}, "on_each_pair's_order": {"agree": 20, "disagree": 0, "too_close_to_tell": 1}, "mean_difference": 0.0657, "mean_absolute_difference_as_percent_of_the_mean_size": 22.1, "mean_absolute_difference_in_changes_between_members_as_percent_of_their_mean_size": 24.9}, "B2GP-PLYP-D3(BJ) against ωB97M-V": {"on_each_member's_sign": {"agree": 7, "disagree": 0}, "on_each_pair's_order": {"agree": 20, "disagree": 0, "too_close_to_tell": 1}, "mean_difference": 0.0586, "mean_absolute_difference_as_percent_of_the_mean_size": 10.6, "mean_absolute_difference_in_changes_between_members_as_percent_of_their_mean_size": 10.3}, "CCSD(T) against ωB97M-V": {"on_each_member's_sign": {"agree": 7, "disagree": 0}, "on_each_pair's_order": {"agree": 20, "disagree": 0, "too_close_to_tell": 1}, "mean_difference": 0.00143, "mean_absolute_difference_as_percent_of_the_mean_size": 4.9, "mean_absolute_difference_in_changes_between_members_as_percent_of_their_mean_size": 5.1}}}, {"quantity": "the threshold at 0 K of dissociative ionisation, in eV", "methods_and_checks": ["A threshold is the least energy that an electron has to bring for the parts at rest, with no barrier or resonance calculated, and a negative one means that the step gives out energy. Single points in PySCF, in a triple-zeta basis with diffuse functions (quadruple zeta for CCSD(T)), on ωB97X-D3(BJ) structures, with a shared spin–orbit shift and, unless the value is vertical, zero-point energy. A member may never have been made. Each ion has the lowest form that any start reached. Other isomers weren't searched for, and may lie lower. The check that follows covers only the members that are marked as within it. On 16 measured thresholds of dissociative ionisation (of halomethanes, three hydrides and three carbonyls), ωB97M-V is off by a mean of 0.25 eV (2.1%), which passes the limit of 3% that was set beforehand, as do its trends."], "members": [{"member": "e⁻ + BMe2Br → BMe2⁺ + Br + 2 e⁻", "ωB97M-V": 10.42, "PBE0-D3(BJ)": 10.59, "r²SCAN-D4": 10.57, "B2GP-PLYP-D3(BJ)": 10.5, "CCSD(T)": 10.6}, {"member": "e⁻ + AlMe2Br → AlMe2⁺ + Br + 2 e⁻", "ωB97M-V": 10.59, "PBE0-D3(BJ)": 10.68, "r²SCAN-D4": 10.79, "B2GP-PLYP-D3(BJ)": 10.64, "CCSD(T)": 10.74}, {"member": "e⁻ + GaMe2Br → GaMe2⁺ + Br + 2 e⁻", "ωB97M-V": 9.94, "PBE0-D3(BJ)": 10.01, "r²SCAN-D4": 10.13, "B2GP-PLYP-D3(BJ)": 10.01, "CCSD(T)": 10.09}, {"member": "e⁻ + InMe2Br → InMe2⁺ + Br + 2 e⁻", "ωB97M-V": 9.58, "PBE0-D3(BJ)": 9.59, "r²SCAN-D4": 9.7, "B2GP-PLYP-D3(BJ)": 9.6, "CCSD(T)": 9.65}, {"member": "e⁻ + SiMe2Br → SiMe2⁺ + Br + 2 e⁻", "ωB97M-V": 10.67, "PBE0-D3(BJ)": 10.88, "r²SCAN-D4": 10.93, "B2GP-PLYP-D3(BJ)": 10.78, "CCSD(T)": 10.87}, {"member": "e⁻ + GeMe2Br → GeMe2⁺ + Br + 2 e⁻", "ωB97M-V": 10.29, "PBE0-D3(BJ)": 10.44, "r²SCAN-D4": 10.54, "B2GP-PLYP-D3(BJ)": 10.4, "CCSD(T)": 10.46}, {"member": "e⁻ + SnMe2Br → SnMe2⁺ + Br + 2 e⁻", "ωB97M-V": 10.04, "PBE0-D3(BJ)": 10.13, "r²SCAN-D4": 10.23, "B2GP-PLYP-D3(BJ)": 10.1, "CCSD(T)": 10.15}], "agreement": {"margin": 0.05, "all methods": {"on_each_member's_sign": {"agree": 7, "disagree": 0}, "on_each_pair's_order": {"agree": 20, "disagree": 0, "too_close_to_tell": 1}}, "PBE0-D3(BJ) against ωB97M-V": {"on_each_member's_sign": {"agree": 7, "disagree": 0}, "on_each_pair's_order": {"agree": 21, "disagree": 0}, "mean_difference": 0.113, "mean_absolute_difference_as_percent_of_the_mean_size": 1.1, "mean_absolute_difference_in_changes_between_members_as_percent_of_their_mean_size": 17.4}, "r²SCAN-D4 against ωB97M-V": {"on_each_member's_sign": {"agree": 7, "disagree": 0}, "on_each_pair's_order": {"agree": 20, "disagree": 0, "too_close_to_tell": 1}, "mean_difference": 0.194, "mean_absolute_difference_as_percent_of_the_mean_size": 1.9, "mean_absolute_difference_in_changes_between_members_as_percent_of_their_mean_size": 12.7}, "B2GP-PLYP-D3(BJ) against ωB97M-V": {"on_each_member's_sign": {"agree": 7, "disagree": 0}, "on_each_pair's_order": {"agree": 21, "disagree": 0}, "mean_difference": 0.0714, "mean_absolute_difference_as_percent_of_the_mean_size": 0.7, "mean_absolute_difference_in_changes_between_members_as_percent_of_their_mean_size": 8.3}, "CCSD(T) against ωB97M-V": {"on_each_member's_sign": {"agree": 7, "disagree": 0}, "on_each_pair's_order": {"agree": 21, "disagree": 0}, "mean_difference": 0.147, "mean_absolute_difference_as_percent_of_the_mean_size": 1.4, "mean_absolute_difference_in_changes_between_members_as_percent_of_their_mean_size": 11.1}}}, {"quantity": "the threshold at 0 K of dissociative attachment, with the electron on what remains, in eV", "methods_and_checks": ["A threshold is the least energy that an electron has to bring for the parts at rest, with no barrier or resonance calculated, and a negative one means that the step gives out energy. Single points in PySCF, in a triple-zeta basis with diffuse functions (quadruple zeta for CCSD(T)), on ωB97X-D3(BJ) structures, with a shared spin–orbit shift and, unless the value is vertical, zero-point energy. A member may never have been made. Each ion has the lowest form that any start reached. Other isomers weren't searched for, and may lie lower. Thresholds of attachment aren't checked against measurements."], "members": [{"member": "e⁻ + BMe2Br → BMe2⁻ + Br", "ωB97M-V": 4.5, "PBE0-D3(BJ)": 4.62, "r²SCAN-D4": 4.62, "B2GP-PLYP-D3(BJ)": 4.54, "CCSD(T)": 4.37}, {"member": "e⁻ + AlMe2Br → AlMe2⁻ + Br", "ωB97M-V": 3.67, "PBE0-D3(BJ)": 3.71, "r²SCAN-D4": 3.81, "B2GP-PLYP-D3(BJ)": 3.74, "CCSD(T)": 3.58}, {"member": "e⁻ + GaMe2Br → GaMe2⁻ + Br", "ωB97M-V": 3.07, "PBE0-D3(BJ)": 3.22, "r²SCAN-D4": 3.24, "B2GP-PLYP-D3(BJ)": 3.2, "CCSD(T)": 3.09}, {"member": "e⁻ + InMe2Br → InMe2⁻ + Br", "ωB97M-V": 2.53, "PBE0-D3(BJ)": 2.63, "r²SCAN-D4": 2.63, "B2GP-PLYP-D3(BJ)": 2.58, "CCSD(T)": 2.48}, {"member": "e⁻ + SiMe2Br → SiMe2⁻ + Br", "ωB97M-V": 2.6, "PBE0-D3(BJ)": 2.76, "r²SCAN-D4": 2.79, "B2GP-PLYP-D3(BJ)": 2.73, "CCSD(T)": 2.57}, {"member": "e⁻ + GeMe2Br → GeMe2⁻ + Br", "ωB97M-V": 1.98, "PBE0-D3(BJ)": 2.13, "r²SCAN-D4": 2.13, "B2GP-PLYP-D3(BJ)": 2.1, "CCSD(T)": 1.96}, {"member": "e⁻ + SnMe2Br → SnMe2⁻ + Br", "ωB97M-V": 1.68, "PBE0-D3(BJ)": 1.78, "r²SCAN-D4": 1.79, "B2GP-PLYP-D3(BJ)": 1.73, "CCSD(T)": 1.62}], "agreement": {"margin": 0.05, "all methods": {"on_each_member's_sign": {"agree": 7, "disagree": 0}, "on_each_pair's_order": {"agree": 21, "disagree": 0}}, "PBE0-D3(BJ) against ωB97M-V": {"on_each_member's_sign": {"agree": 7, "disagree": 0}, "on_each_pair's_order": {"agree": 21, "disagree": 0}, "mean_difference": 0.117, "mean_absolute_difference_as_percent_of_the_mean_size": 4.1, "mean_absolute_difference_in_changes_between_members_as_percent_of_their_mean_size": 4.1}, "r²SCAN-D4 against ωB97M-V": {"on_each_member's_sign": {"agree": 7, "disagree": 0}, "on_each_pair's_order": {"agree": 21, "disagree": 0}, "mean_difference": 0.14, "mean_absolute_difference_as_percent_of_the_mean_size": 4.9, "mean_absolute_difference_in_changes_between_members_as_percent_of_their_mean_size": 3.4}, "B2GP-PLYP-D3(BJ) against ωB97M-V": {"on_each_member's_sign": {"agree": 7, "disagree": 0}, "on_each_pair's_order": {"agree": 21, "disagree": 0}, "mean_difference": 0.0843, "mean_absolute_difference_as_percent_of_the_mean_size": 2.9, "mean_absolute_difference_in_changes_between_members_as_percent_of_their_mean_size": 4.0}, "CCSD(T) against ωB97M-V": {"on_each_member's_sign": {"agree": 7, "disagree": 0}, "on_each_pair's_order": {"agree": 21, "disagree": 0}, "mean_difference": -0.0514, "mean_absolute_difference_as_percent_of_the_mean_size": 2.0, "mean_absolute_difference_in_changes_between_members_as_percent_of_their_mean_size": 5.0}}}]}